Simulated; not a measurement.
{"formula": "CaAl12O19", "space_group": "P6_3mc", "property": "relaxed structure and formation energy", "method": {"name": "r²SCAN", "program": "dft", "known_error": "On oxides and halides in our tests, it missed measured formation enthalpies by 0.07 eV per atom and volumes by 1% on average. Its competing phases and elements may have used any of our builds. Put on one zero, their energies agreed within 0.13 meV per atom in nine of ten, but about one magnetic run in fifty ended in another state."}, "notes": ["A learned potential took the relaxation's first steps, and DFT finished it. No distortion of lower symmetry was looked for, except any that an order of spins or orbitals brings, so the crystal may be unstable against one.", "The hull is built from a list of measured and predicted phases of these elements, in the same method. Most of those were relaxed by a learned potential and then loosely by DFT, which in a few left the potential's cell as it was.", "A label such as Al1 counts that element's sites, in the structure's order.", "The formation energy is relative to fcc Ca, fcc Al and O₂ molecules.", "The relaxed crystal is itself among the listed phases, one from the Materials Project.", "The gap in r²SCAN is typically 20 to 30% too narrow, by our tests."], "structure": {"cell": {"a": 5.557, "c": 21.905}, "sites": [["Ca", "2b", "1/3", "2/3", 0.0007], ["Al", "2a", 0, 0, 0.0143], ["Al", "2a", 0, 0, 0.2553], ["Al", "2b", "1/3", "2/3", 0.2832], ["Al", "2b", "1/3", "2/3", 0.4466], ["Al", "2b", "1/3", "2/3", 0.5644], ["Al", "2b", "1/3", "2/3", 0.7271], ["Al", "6c", 0.1677, 0.8323, 0.8645], ["Al", "6c", 0.1693, 0.8307, 0.1463], ["O", "2a", 0, 0, 0.1048], ["O", "2a", 0, 0, 0.4027], ["O", "2b", "1/3", "2/3", 0.2005], ["O", "2b", "1/3", "2/3", 0.8097], ["O", "6c", 0.1547, 0.8453, 0.7026], ["O", "6c", 0.1556, 0.8444, 0.3067], ["O", "6c", 0.1811, 0.8189, 0.5059], ["O", "6c", 0.4965, 0.5035, 0.9047], ["O", "6c", 0.497, 0.503, 0.1064]], "relaxed_in": "r²SCAN", "before_relaxation": {"source": "a calculated one from the Alexandria database", "space_group": "P6_3mc", "cell": {"a": 5.611, "c": 22.141}, "sites": [["Ca", "2b", "1/3", "2/3", 0], ["Al", "2a", 0, 0, 0.0149], ["Al", "2a", 0, 0, 0.2553], ["Al", "2b", "1/3", "2/3", 0.2829], ["Al", "2b", "1/3", "2/3", 0.4464], ["Al", "2b", "1/3", "2/3", 0.5648], ["Al", "2b", "1/3", "2/3", 0.7271], ["Al", "6c", 0.1677, 0.8323, 0.8645], ["Al", "6c", 0.1695, 0.8305, 0.1463], ["O", "2a", 0, 0, 0.1049], ["O", "2a", 0, 0, 0.4023], ["O", "2b", "1/3", "2/3", 0.2004], ["O", "2b", "1/3", "2/3", 0.8097], ["O", "6c", 0.1547, 0.8453, 0.7027], ["O", "6c", 0.1558, 0.8442, 0.3066], ["O", "6c", 0.1811, 0.8189, 0.506], ["O", "6c", 0.4964, 0.5036, 0.9048], ["O", "6c", 0.497, 0.503, 0.1064]]}}, "values": {"formation_energy_eV_per_atom": -3.31, "energy_above_hull_meV_per_atom": 2, "cohesive_energy_eV_per_atom": 6.41, "band_gap_eV": 5.42, "gap_is_direct": true, "least_direct_gap_eV": 5.42, "density_g_per_cm3": 3.79, "volume_Å3_per_atom": 9.15, "magnetic_order": "none", "dimensions_of_bonding": 3, "is_polar": true, "nearest_neighbours_Å": {"Al–O": 1.75, "Ca–O": 2.62}, "neighbours": {"Ca": "12 O (3 at 2.62, 6 at 2.78 and 3 at 2.80 Å) [CaO₁₂ anticuboctahedron]", "Al1": "5 O (3 at 1.75, 1 at 1.98 and 1 at 2.44 Å) [distorted AlO₅ trigonal bipyramid]", "Al2": "6 O (3 at 1.87 and 3 at 1.88 Å) [AlO₆ octahedron, angles 86 to 93°]", "Al3 and Al6": "4 O at 1.79 to 1.81 Å [AlO₄ tetrahedron]", "Al4, Al5, Al7 and Al8": "6 O at 1.80 to 2.01 Å [AlO₆ octahedron, uneven bonds, angles 80 to 100°]", "O1, O5 and O6": "4 Al at 1.79 to 2.01 Å", "O2": "4 Al (3 at 1.82 and 1 at 2.44 Å)", "O3 and O4": "4 Al at 1.81 to 2.00 Å", "O7": "3 Al (1 at 1.75, 1 at 1.95 and 1 at 1.96 Å) and 2 Ca at 2.78 Å", "O8 and O9": "3 Al at 1.80 to 1.88 Å and 1 Ca at 2.62 to 2.80 Å"}, "shortest_distances_of_other_pairs_Å": {"Al–Al": 2.58, "Ca–Al": 3.22}, "lowest_mixture_of_other_formulas": [{"formula": "Al2O3", "space_group": "R-3c", "share_of_atoms": 0.781, "formation_energy_eV_per_atom": -3.308, "structure_is_from": "the Materials Project"}, {"formula": "CaAl2O4", "space_group": "P2_1/m", "share_of_atoms": 0.219, "formation_energy_eV_per_atom": -3.327, "structure_is_from": "the Materials Project"}], "energy_above_that_mixture_meV_per_atom": 2}, "measured": ["Measured on CaAl12O19 (hibonite, P63/mmc): density 3.69 g/cm³.", "Measured on CaAl12O19 (P63/mmc): density 3.78 g/cm³ (theoretical density).", "Measured on CaAl12O19 (magnetoplumbite type, P63/mmc): density 3.84 g/cm³.", "Measured on CaAl12O19 (P63/mmc): formation enthalpy -10720 kJ/mol (298 K, alkali borate solution calorimetry at 1063 K).", "Measured on CaAl12O19 (P63/mmc): formation enthalpy -10813 kJ/mol (298 K)."], "notes_on_the_results": {"notes": ["Through its 12 O, Ca shares faces with 6 Al, edges with 9 Al, and corners with 6 Ca. Through its 4 to 6 O, each Al shares faces with 0 to 3 Ca and 0 to 1 Al, edges with 0 to 3 Ca and 0 to 6 Al, and corners with 6 to 12 Al (Al–O–Al 117 to 144°).", "Another structure of this formula, one from the Materials Project in space group P6_3/mmc, is level with the crystal, and has nearly the same volume.", "No moments survive from a start with parallel spins.", "The band gap is direct, at Γ."]}, "run_times": {"relaxation_and_ground_state": ["The learned potential PET-MAD, first guess at the structure, which DFT may not use (64 atoms): 24 s on 4 vCPUs (Intel Xeon).", "r²SCAN single point, 2 runs (64 atoms): 27 s (32 k-points, spin-polarised) and 32 s (98 k-points) on 16 vCPUs (AMD EPYC).", "r²SCAN relaxation (64 atoms, 32 k-points, 5 steps): 22 s on 16 vCPUs (AMD EPYC).", "r²SCAN single point with band energies, 2 runs (64 atoms, 32 k-points): 12 s (bands at 3 k-points) and 30 s (bands at 24 k-points) on 16 vCPUs (AMD EPYC).", "Together these used 34 vCPU-minutes."]}}